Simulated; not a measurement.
{"formula": "Ca2FeGaO5", "space_group": "Pnma", "property": "infrared spectrum", "method": {"name": "r²SCAN+U (U = 2.5 eV on Fe), from the harmonic vibrations at Γ and the Born charges, with those charges from Berry phases, and with the electronic permittivity in HSE06", "program": "dft", "known_error": "In our tests of r²SCAN on 200 measured infrared and Raman lines of 41 crystals, half of the frequencies were within 1.6% and nine in ten within 7%, soft ones worst, but no intensity was compared with a measurement; none of those tests was on a magnet."}, "notes": ["In our tests HSE06's electronic permittivity was 5% below the measured one in MnO, and 7 to 25% below PBEsol+U's in four oxides.", "By symmetry, the optical modes are 13Ag + 11B1g + 13B2g + 11B3g, seen in Raman spectra alone; 15B1u + 13B2u + 15B3u, seen in infrared spectra alone; and 14Au, seen in neither.", "Only a few kinds of bond are examined in naming a mode's motion, so it may also stretch others.", "The lines are at their harmonic, transverse frequencies. Stability away from Γ wasn't calculated. Intensities are areas, averaged over directions and for a mole of the formula as it's written. A relative one has the largest as 100, and is null where symmetry forbids the line. Brackets give the direction of the field that is absorbed. Only the main shares of the kinetic energy are given.", "The remaining notes are on the crystal's structure and ground state.", "In our tests on oxides, the gap in r²SCAN with a U missed measured ones by 0.5 eV on average, and was about as often too wide as too narrow.", "r²SCAN+U can choose the wrong magnetic order, or give one to a crystal that really has none."], "structure": {"cell": {"a": 5.41, "b": 14.592, "c": 5.62}, "sites": [["Ca", "8d", 0.0225, 0.1087, 0.4745], ["Fe", "4a", 0, 0, 0], ["Ga", "4c", 0.0472, 0.25, 0.932], ["O", "4c", 0.3923, 0.25, 0.8697], ["O", "8d", 0.0331, 0.6427, 0.9227], ["O", "8d", 0.2338, 0.5166, 0.2667]], "relaxed_in": "r²SCAN+U (U = 2.5 eV on Fe)", "starting_structure": "a calculated one from the Materials Project"}, "values": {"infrared_active_lines": 43, "strongest_line_cm-1": 313, "its_intensity_km_per_mol": 1121, "total_intensity_km_per_mol": 7331, "highest_polar_longitudinal_frequency_cm-1": 755, "lines": [{"frequency_cm-1": 74, "symmetry": "B2u (∥ b)", "relative_intensity": 0, "raman_active": false, "kinetic_energy": "Ca 46%, Fe 32%, O 23%"}, {"frequency_cm-1": 81, "symmetry": "Au", "relative_intensity": null, "raman_active": false, "kinetic_energy": "Ca 36%, O 32%, Fe 31%"}, {"frequency_cm-1": 95, "symmetry": "Ag", "relative_intensity": null, "raman_active": true, "kinetic_energy": "Ca 47%, O 40%"}, {"frequency_cm-1": 98, "symmetry": "B2g", "relative_intensity": null, "raman_active": true, "kinetic_energy": "Ga 52%, Ca 27%, O 21%"}, {"frequency_cm-1": 101, "symmetry": "B1g", "relative_intensity": null, "raman_active": true, "kinetic_energy": "O 56%, Ca 44%"}, {"frequency_cm-1": 103, "symmetry": "Ag", "relative_intensity": null, "raman_active": true, "kinetic_energy": "Ga 57%, O 38%"}, {"frequency_cm-1": 123, "symmetry": "B1u (∥ c)", "relative_intensity": 3, "raman_active": false, "kinetic_energy": "Ca 64%"}, {"frequency_cm-1": 123, "symmetry": "Au", "relative_intensity": null, "raman_active": false, "kinetic_energy": "Ca 75%"}, {"frequency_cm-1": 125, "symmetry": "B3u (∥ a)", "relative_intensity": 10, "raman_active": false, "kinetic_energy": "Ca 36%, Ga 34%, O 18%"}, {"frequency_cm-1": 140, "symmetry": "B3u (∥ a)", "relative_intensity": 3, "raman_active": false, "kinetic_energy": "Fe 31%, O 29%, Ca 21%"}, {"frequency_cm-1": 145, "symmetry": "B1g", "relative_intensity": null, "raman_active": true, "kinetic_energy": "Ga 48%, O 29%, Ca 23%"}, {"frequency_cm-1": 148, "symmetry": "B3u (∥ a)", "relative_intensity": 0, "raman_active": false, "kinetic_energy": "Fe 41%, O 22%, Ga 19%"}, {"frequency_cm-1": 155, "symmetry": "Au", "relative_intensity": null, "raman_active": false, "kinetic_energy": "Fe 52%, Ca 28%"}, {"frequency_cm-1": 155, "symmetry": "B1u (∥ c)", "relative_intensity": 0, "raman_active": false, "kinetic_energy": "Ga 34%, Fe 31%, Ca 23%"}, {"frequency_cm-1": 158, "symmetry": "Ag", "relative_intensity": null, "raman_active": true, "kinetic_energy": "O 41%, Ga 36%, Ca 23%"}, {"frequency_cm-1": 169, "symmetry": "B3g", "relative_intensity": null, "raman_active": true, "kinetic_energy": "Ca 89%"}, {"frequency_cm-1": 175, "symmetry": "B2u (∥ b)", "relative_intensity": 5, "raman_active": false, "kinetic_energy": "Fe 45%, Ca 43%"}, {"frequency_cm-1": 175, "symmetry": "B2g", "relative_intensity": null, "raman_active": true, "kinetic_energy": "Ca 81%, Ga 15%"}, {"frequency_cm-1": 180, "symmetry": "B2u (∥ b)", "relative_intensity": 0, "raman_active": false, "kinetic_energy": "Ca 53%, O 24%, Fe 21%"}, {"frequency_cm-1": 181, "symmetry": "B3g", "relative_intensity": null, "raman_active": true, "kinetic_energy": "O 58%, Ca 42%"}, {"frequency_cm-1": 181, "symmetry": "Au", "relative_intensity": null, "raman_active": false, "kinetic_energy": "Ca 46%, Fe 22%, Ga 19%"}, {"frequency_cm-1": 184, "symmetry": "B1u (∥ c)", "relative_intensity": 0, "raman_active": false, "kinetic_energy": "Fe 55%, Ga 23%"}, {"frequency_cm-1": 188, "symmetry": "B1g", "relative_intensity": null, "raman_active": true, "kinetic_energy": "Ca 47%, O 43%"}, {"frequency_cm-1": 189, "symmetry": "B2g", "relative_intensity": null, "raman_active": true, "kinetic_energy": "O 70%, Ga 26%"}, {"frequency_cm-1": 190, "symmetry": "B2u (∥ b)", "relative_intensity": 0, "raman_active": false, "kinetic_energy": "O 55%, Fe 23%, Ca 16%"}, {"frequency_cm-1": 193, "symmetry": "Ag", "relative_intensity": null, "raman_active": true, "kinetic_energy": "Ca 57%, O 36%"}, {"frequency_cm-1": 193, "symmetry": "B3u (∥ a)", "relative_intensity": 18, "raman_active": false, "kinetic_energy": "Ca 47%, Fe 28%, O 17%"}, {"frequency_cm-1": 196, "symmetry": "B1u (∥ c)", "relative_intensity": 0, "raman_active": false, "kinetic_energy": "Ca 50%, Fe 26%, Ga 16%"}, {"frequency_cm-1": 199, "symmetry": "B3g", "relative_intensity": null, "raman_active": true, "kinetic_energy": "Ga 39%, O 34%, Ca 27%"}, {"frequency_cm-1": 207, "symmetry": "B3g", "relative_intensity": null, "raman_active": true, "kinetic_energy": "Ca 50%, Ga 28%, O 22%"}, {"frequency_cm-1": 213, "symmetry": "Au", "relative_intensity": null, "raman_active": false, "kinetic_energy": "Ga 32%, O 28%, Fe 24%"}, {"frequency_cm-1": 220, "symmetry": "B1g", "relative_intensity": null, "raman_active": true, "kinetic_energy": "O 55%, Ca 45%"}, {"frequency_cm-1": 220, "symmetry": "B2g", "relative_intensity": null, "raman_active": true, "kinetic_energy": "Ca 74%, Ga 21%"}, {"frequency_cm-1": 228, "symmetry": "B3u (∥ a)", "relative_intensity": 26, "raman_active": false, "kinetic_energy": "Ca 49%, O 25%, Ga 16%"}, {"frequency_cm-1": 229, "symmetry": "B1u (∥ c)", "relative_intensity": 0, "raman_active": false, "kinetic_energy": "O 44%, Ca 24%, Fe 19%"}, {"frequency_cm-1": 233, "symmetry": "Au", "relative_intensity": null, "raman_active": false, "kinetic_energy": "Ca 38%, O 38%, Fe 23%"}, {"frequency_cm-1": 237, "symmetry": "B1g", "relative_intensity": null, "raman_active": true, "kinetic_energy": "O 51%, Ca 48%"}, {"frequency_cm-1": 244, "symmetry": "B3g", "relative_intensity": null, "raman_active": true, "kinetic_energy": "Ca 64%, O 35%"}, {"frequency_cm-1": 245, "symmetry": "B2u (∥ b)", "relative_intensity": 28, "raman_active": false, "kinetic_energy": "O 37%, Ca 26%, Fe 19%"}, {"frequency_cm-1": 245, "symmetry": "B3u (∥ a)", "relative_intensity": 6, "raman_active": false, "kinetic_energy": "O 46%, Ga 28%, Ca 22%"}, {"frequency_cm-1": 248, "symmetry": "Ag", "relative_intensity": null, "raman_active": true, "kinetic_energy": "O 59%, Ga 26%, Ca 15%"}, {"frequency_cm-1": 251, "symmetry": "B2g", "relative_intensity": null, "raman_active": true, "kinetic_energy": "Ca 53%, O 25%, Ga 22%"}, {"frequency_cm-1": 254, "symmetry": "B2u (∥ b)", "relative_intensity": 0, "raman_active": false, "kinetic_energy": "Ca 45%, Ga 21%, O 18%"}, {"frequency_cm-1": 255, "symmetry": "Au", "relative_intensity": null, "raman_active": false, "kinetic_energy": "O 45%, Fe 27%, Ca 19%"}, {"frequency_cm-1": 256, "symmetry": "B1u (∥ c)", "relative_intensity": 24, "raman_active": false, "kinetic_energy": "Ca 57%, Fe 17%, O 16%"}, {"frequency_cm-1": 273, "symmetry": "Ag", "relative_intensity": null, "raman_active": true, "kinetic_energy": "Ca 56%, O 41%"}, {"frequency_cm-1": 276, "symmetry": "B1g", "relative_intensity": null, "raman_active": true, "kinetic_energy": "O 51%, Ca 46%"}, {"frequency_cm-1": 276, "symmetry": "B3u (∥ a)", "relative_intensity": 1, "raman_active": false, "kinetic_energy": "O 33%, Ca 31%, Fe 26%"}, {"frequency_cm-1": 284, "symmetry": "B1u (∥ c)", "relative_intensity": 1, "raman_active": false, "kinetic_energy": "O 64%, Ca 17%"}, {"frequency_cm-1": 288, "symmetry": "Au", "relative_intensity": null, "raman_active": false, "kinetic_energy": "O 85%"}, {"frequency_cm-1": 295, "symmetry": "Ag", "relative_intensity": null, "raman_active": true, "kinetic_energy": "Ca 43%, O 36%, Ga 21%"}, {"frequency_cm-1": 295, "symmetry": "B2g", "relative_intensity": null, "raman_active": true, "kinetic_energy": "Ca 49%, O 29%, Ga 22%"}, {"frequency_cm-1": 296, "symmetry": "B2u (∥ b)", "relative_intensity": 6, "raman_active": false, "kinetic_energy": "O 62%, Fe 32%"}, {"frequency_cm-1": 297, "symmetry": "B3u (∥ a)", "relative_intensity": 69, "raman_active": false, "kinetic_energy": "O 58%, Fe 35%"}, {"frequency_cm-1": 309, "symmetry": "B3g", "relative_intensity": null, "raman_active": true, "kinetic_energy": "O 76%, Ga 15%"}, {"frequency_cm-1": 309, "symmetry": "B1u (∥ c)", "relative_intensity": 3, "raman_active": false, "kinetic_energy": "O 55%, Fe 23%, Ga 21%"}, {"frequency_cm-1": 310, "symmetry": "Au", "relative_intensity": null, "raman_active": false, "kinetic_energy": "O 71%, Fe 22%"}, {"frequency_cm-1": 311, "symmetry": "B2u (∥ b)", "relative_intensity": 60, "raman_active": false, "kinetic_energy": "O 85%"}, {"frequency_cm-1": 313, "symmetry": "B1u (∥ c)", "relative_intensity": 100, "raman_active": false, "kinetic_energy": "O 66%, Fe 29%"}, {"frequency_cm-1": 319, "symmetry": "Ag", "relative_intensity": null, "raman_active": true, "kinetic_energy": "O 54%, Ca 46%"}, {"frequency_cm-1": 319, "symmetry": "B1g", "relative_intensity": null, "raman_active": true, "kinetic_energy": "O 50%, Ca 31%, Ga 19%"}, {"frequency_cm-1": 332, "symmetry": "B2g", "relative_intensity": null, "raman_active": true, "kinetic_energy": "O 88%"}, {"frequency_cm-1": 336, "symmetry": "Au", "relative_intensity": null, "raman_active": false, "kinetic_energy": "O 81%"}, {"frequency_cm-1": 338, "symmetry": "B2u (∥ b)", "relative_intensity": 33, "raman_active": false, "kinetic_energy": "O 68%, Ca 15%"}, {"frequency_cm-1": 348, "symmetry": "B3g", "relative_intensity": null, "raman_active": true, "kinetic_energy": "O 89%"}, {"frequency_cm-1": 353, "symmetry": "B1u (∥ c)", "relative_intensity": 21, "raman_active": false, "kinetic_energy": "O 86%"}, {"frequency_cm-1": 354, "symmetry": "B3u (∥ a)", "relative_intensity": 0, "raman_active": false, "kinetic_energy": "O 46%, Fe 31%, Ca 18%"}, {"frequency_cm-1": 362, "symmetry": "B1g", "relative_intensity": null, "raman_active": true, "kinetic_energy": "O 93%"}, {"frequency_cm-1": 376, "symmetry": "B2g", "relative_intensity": null, "raman_active": true, "kinetic_energy": "O 83%"}, {"frequency_cm-1": 381, "symmetry": "Ag", "relative_intensity": null, "raman_active": true, "kinetic_energy": "O 71%, Ga 21%"}, {"frequency_cm-1": 384, "symmetry": "Au", "relative_intensity": null, "raman_active": false, "kinetic_energy": "O 56%, Fe 26%, Ca 17%"}, {"frequency_cm-1": 388, "symmetry": "B3u (∥ a)", "relative_intensity": 13, "raman_active": false, "kinetic_energy": "O 65%, Ga 20%"}, {"frequency_cm-1": 393, "symmetry": "B2u (∥ b)", "relative_intensity": 6, "raman_active": false, "kinetic_energy": "Fe 56%, O 23%, Ca 21%"}, {"frequency_cm-1": 397, "symmetry": "B3g", "relative_intensity": null, "raman_active": true, "kinetic_energy": "O 91%"}, {"frequency_cm-1": 399, "symmetry": "Au", "relative_intensity": null, "raman_active": false, "kinetic_energy": "O 52%, Fe 37%"}, {"frequency_cm-1": 402, "symmetry": "B1u (∥ c)", "relative_intensity": 1, "raman_active": false, "kinetic_energy": "Fe 48%, O 24%, Ca 19%"}, {"frequency_cm-1": 408, "symmetry": "Ag", "relative_intensity": null, "raman_active": true, "kinetic_energy": "O 96%"}, {"frequency_cm-1": 417, "symmetry": "B3u (∥ a)", "relative_intensity": 7, "raman_active": false, "kinetic_energy": "O 61%, Fe 28%"}, {"frequency_cm-1": 441, "symmetry": "B2g", "relative_intensity": null, "raman_active": true, "kinetic_energy": "O 87%"}, {"frequency_cm-1": 452, "symmetry": "B1u (∥ c)", "relative_intensity": 8, "raman_active": false, "kinetic_energy": "O 84%"}, {"frequency_cm-1": 461, "symmetry": "B2u (∥ b)", "relative_intensity": 0, "raman_active": false, "kinetic_energy": "O 89%"}, {"frequency_cm-1": 461, "symmetry": "B1g", "relative_intensity": null, "raman_active": true, "kinetic_energy": "O 99%"}, {"frequency_cm-1": 463, "symmetry": "Ag", "relative_intensity": null, "raman_active": true, "kinetic_energy": "O 100%"}, {"frequency_cm-1": 473, "symmetry": "B1g", "relative_intensity": null, "raman_active": true, "kinetic_energy": "O 91%"}, {"frequency_cm-1": 478, "symmetry": "B3u (∥ a)", "relative_intensity": 3, "raman_active": false, "kinetic_energy": "O 74%, Fe 16%"}, {"frequency_cm-1": 484, "symmetry": "B3g", "relative_intensity": null, "raman_active": true, "kinetic_energy": "O 99%"}, {"frequency_cm-1": 489, "symmetry": "B2g", "relative_intensity": null, "raman_active": true, "kinetic_energy": "O 98%"}, {"frequency_cm-1": 554, "symmetry": "B2u (∥ b)", "relative_intensity": 0, "raman_active": false, "kinetic_energy": "O 94%"}, {"frequency_cm-1": 555, "symmetry": "B3u (∥ a)", "relative_intensity": 44, "raman_active": false, "kinetic_energy": "O 94%"}, {"frequency_cm-1": 587, "symmetry": "B1u (∥ c)", "relative_intensity": 74, "raman_active": false, "kinetic_energy": "O 93%"}, {"frequency_cm-1": 590, "symmetry": "Ag", "relative_intensity": null, "raman_active": true, "kinetic_energy": "O 93%", "motion": "stretches Ga–O"}, {"frequency_cm-1": 590, "symmetry": "B3u (∥ a)", "relative_intensity": 23, "raman_active": false, "kinetic_energy": "O 93%", "motion": "stretches Ga–O"}, {"frequency_cm-1": 591, "symmetry": "Au", "relative_intensity": null, "raman_active": false, "kinetic_energy": "O 94%"}, {"frequency_cm-1": 591, "symmetry": "B2g", "relative_intensity": null, "raman_active": true, "kinetic_energy": "O 91%", "motion": "stretches Ga–O"}, {"frequency_cm-1": 609, "symmetry": "B1u (∥ c)", "relative_intensity": 0, "raman_active": false, "kinetic_energy": "O 92%", "motion": "stretches Ga–O"}, {"frequency_cm-1": 625, "symmetry": "B3g", "relative_intensity": null, "raman_active": true, "kinetic_energy": "O 89%", "motion": "stretches Ga–O"}, {"frequency_cm-1": 656, "symmetry": "Au", "relative_intensity": null, "raman_active": false, "kinetic_energy": "O 85%", "motion": "stretches Ga–O"}, {"frequency_cm-1": 670, "symmetry": "B2u (∥ b)", "relative_intensity": 52, "raman_active": false, "kinetic_energy": "O 84%, Ga 16%", "motion": "stretches Ga–O"}, {"frequency_cm-1": 683, "symmetry": "B2g", "relative_intensity": null, "raman_active": true, "kinetic_energy": "O 99%", "motion": "stretches Ga–O"}, {"frequency_cm-1": 699, "symmetry": "B1u (∥ c)", "relative_intensity": 0, "raman_active": false, "kinetic_energy": "O 100%", "motion": "stretches Ga–O"}, {"frequency_cm-1": 712, "symmetry": "Ag", "relative_intensity": null, "raman_active": true, "kinetic_energy": "O 94%", "motion": "stretches Ga–O"}, {"frequency_cm-1": 713, "symmetry": "B3u (∥ a)", "relative_intensity": 0, "raman_active": false, "kinetic_energy": "O 93%", "motion": "stretches Ga–O"}, {"frequency_cm-1": 721, "symmetry": "B2g", "relative_intensity": null, "raman_active": true, "kinetic_energy": "O 99%"}, {"frequency_cm-1": 722, "symmetry": "B3g", "relative_intensity": null, "raman_active": true, "kinetic_energy": "O 95%"}, {"frequency_cm-1": 746, "symmetry": "B1g", "relative_intensity": null, "raman_active": true, "kinetic_energy": "O 82%, Ga 16%", "motion": "stretches Ga–O"}]}, "ground_state": {"method": "r²SCAN+U", "program": "dft", "energy_above_hull_meV_per_atom": 0, "magnetic_order": "antiferromagnetic"}, "notes_on_the_results": {"notes": ["The Born charges, as means over directions and each element's atoms, are 2.38 for Ca, 3.96 for Fe, 2.80 for Ga and −2.31 for O. A line's dipole needn't follow from the mean Born charges, since their principal values run from −3.79 to −1.65 for O."]}, "run_times": {"this_property": ["r²SCAN+U finite-difference Γ-point phonons with their ground state (36 atoms, 32 k-points, spin-polarised): 48 min on 16 vCPUs (AMD EPYC).", "r²SCAN+U single point with Berry-phase polarisation, 30 runs (36 atoms, 60 k-points, spin-polarised): 2.7 to 9.4 min each on 16 vCPUs, summing to 2.2 h.", "HSE06 single point (36 atoms, 12 k-points, spin-polarised): 72 s on 16 vCPUs (AMD EPYC).", "HSE06 DFPT permittivity and Born charges with their ground state (36 atoms, 12 k-points, spin-polarised): 24 min on 32 vCPUs (AMD EPYC).", "Together these used 62 vCPU-hours."]}}